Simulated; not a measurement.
{"series": "Al(N(CH3)2)2(CH3O)* → Al(N(CH3)2)(CH3O)* + N(CH3)2*, on the clean faces of conductors", "what_changes": "the face", "about": "These values are gathered from the members' own records, and the series may have further members that aren't given here. A pair of members is compared in the methods that have both. The methods disagree on it if two put it in opposite orders, each by more than any stated margin, and it's otherwise too close to tell if one is within that margin. Signs are counted likewise. A percentage is null where the mean size is within the margin. Agreement between methods doesn't show that they're right.", "quantities": [{"quantity": "the reaction's energy, in eV", "methods_and_checks": ["Plane-wave PAW DFT. rev-vdW-DF2 made the structures and vibrations, from starts that learned potentials proposed, and r²SCAN+rVV10, optB88-vdW and RPBE are single points on those structures. optB88-vdW is close kin to rev-vdW-DF2, so their agreement shows little, and RPBE has no dispersion, so it binds large fragments too weakly. A star marks what is adsorbed. Each fragment is alone in its cell on a clean face, where a film that grows is crowded and rough. Energies are electronic, with no zero-point energy unless they say so. Against 9 binding energies of H, O and small molecules on Ru, Rh and Ir, derived from measurements, the mean absolute error was 0.33 eV (29% of the mean size) in rev-vdW-DF2, 0.49 (43%) in r²SCAN+rVV10, 0.33 (29%) in optB88-vdW and 0.29 (25%) in RPBE. In rev-vdW-DF2, all of them were too strong. RPBE's error is mostly that of NH₃ and two alkanes, which it binds too weakly or not at all. In rev-vdW-DF2, 7 differences between them of over 0.2 eV (0.61 on average) were 25% off, and 100% had the right sign. So rev-vdW-DF2 missed our pass mark (0.2 eV and 25%, with differences under 50% off and 85% right in sign). Trends between faces are barely tested. No measured case had a halogen, a precursor or a large ligand, or was on Mo or a compound. In all 26 whole reactions that were checked against tabulated enthalpies (of metal halides, carbonyls and RuO₄), all four methods put the way from the gaseous precursor to the film too far uphill, by a mean 1.6 to 1.9 eV a molecule (47% to 57% of the mean size). Their spread doesn't show this error, and how it's shared among the steps is unknown."], "members": [{"member": "Al₃Ta(110)", "rev-vdW-DF2": 0.53, "r²SCAN+rVV10": 0.66, "optB88-vdW": 0.58, "RPBE": 0.27}, {"member": "D0₂₃-ZrAl₃(110)", "rev-vdW-DF2": 0.02, "r²SCAN+rVV10": 0.06, "optB88-vdW": 0.08, "RPBE": -0.22}], "agreement": {"margin": 0.05, "all methods but RPBE": {"on_each_member's_sign": {"agree": 1, "disagree": 0, "too_close_to_tell": 1}, "on_each_pair's_order": {"agree": 1, "disagree": 0}}, "all methods": {"on_each_member's_sign": {"agree": 1, "disagree": 1}, "on_each_pair's_order": {"agree": 1, "disagree": 0}}, "r²SCAN+rVV10 against rev-vdW-DF2": {"on_each_member's_sign": {"agree": 1, "disagree": 0, "too_close_to_tell": 1}, "on_each_pair's_order": {"agree": 1, "disagree": 0}, "mean_difference": 0.085, "mean_absolute_difference_as_percent_of_the_mean_size": 30.9, "mean_absolute_difference_in_changes_between_members_as_percent_of_their_mean_size": 17.6}, "optB88-vdW against rev-vdW-DF2": {"on_each_member's_sign": {"agree": 1, "disagree": 0, "too_close_to_tell": 1}, "on_each_pair's_order": {"agree": 1, "disagree": 0}, "mean_difference": 0.055, "mean_absolute_difference_as_percent_of_the_mean_size": 20.0, "mean_absolute_difference_in_changes_between_members_as_percent_of_their_mean_size": 2.0}, "RPBE against rev-vdW-DF2": {"on_each_member's_sign": {"agree": 1, "disagree": 0, "too_close_to_tell": 1}, "on_each_pair's_order": {"agree": 1, "disagree": 0}, "mean_difference": -0.25, "mean_absolute_difference_as_percent_of_the_mean_size": 90.9, "mean_absolute_difference_in_changes_between_members_as_percent_of_their_mean_size": 3.9}}}, {"quantity": "the barrier, as the rise from the reactants to the highest of them, the top and the products, in eV", "methods_and_checks": ["Plane-wave PAW DFT. rev-vdW-DF2 made the structures and vibrations, from starts that learned potentials proposed, and r²SCAN+rVV10, optB88-vdW and RPBE are single points on those structures. optB88-vdW is close kin to rev-vdW-DF2, so their agreement shows little, and RPBE has no dispersion, so it binds large fragments too weakly. A star marks what is adsorbed. Each fragment is alone in its cell on a clean face, where a film that grows is crowded and rough. Energies are electronic, with no zero-point energy unless they say so. Against 15 barriers of small molecules on Ru, Rh, Ir and NiAl, derived from measurements (three are those of functionals that match molecular beams, one of them RPBE), the mean absolute error was 0.41 eV (46% of the mean size) in rev-vdW-DF2, 0.50 (55%) in r²SCAN+rVV10, 0.35 (39%) in optB88-vdW and 0.16 (18%) in RPBE. On average rev-vdW-DF2 put the 7 from the gas 0.56 eV (77%) too low, the 5 splittings on the surface 0.29 eV (31%) too low and the 3 recombinations 0.28 eV (22%) too high. In rev-vdW-DF2, 29 differences between them of over 0.2 eV (0.87 on average) were 58% off, and 86% had the right sign. So rev-vdW-DF2 missed our pass mark (0.2 eV and 25%, with differences under 50% off and 85% right in sign). RPBE met it. Trends between faces are barely tested. No measured case had a halogen, a precursor or a large ligand, or was on Mo or a silicide. In all 26 whole reactions that were checked against tabulated enthalpies (of metal halides, carbonyls and RuO₄), all four methods put the way from the gaseous precursor to the film too far uphill, by a mean 1.6 to 1.9 eV a molecule (47% to 57% of the mean size). Their spread doesn't show this error, and how it's shared among the steps is unknown."], "members": [{"member": "Al₃Ta(110)", "rev-vdW-DF2": 0.93, "r²SCAN+rVV10": 1.01, "optB88-vdW": 0.94, "RPBE": 0.8}, {"member": "D0₂₃-ZrAl₃(110)", "rev-vdW-DF2": 0.82, "r²SCAN+rVV10": 0.91, "optB88-vdW": 0.83, "RPBE": 0.64}], "agreement": {"margin": 0.05, "all methods but RPBE": {"on_each_member's_sign": {"agree": 2, "disagree": 0}, "on_each_pair's_order": {"agree": 1, "disagree": 0}}, "all methods": {"on_each_member's_sign": {"agree": 2, "disagree": 0}, "on_each_pair's_order": {"agree": 1, "disagree": 0}}, "r²SCAN+rVV10 against rev-vdW-DF2": {"on_each_member's_sign": {"agree": 2, "disagree": 0}, "on_each_pair's_order": {"agree": 1, "disagree": 0}, "mean_difference": 0.085, "mean_absolute_difference_as_percent_of_the_mean_size": 9.7, "mean_absolute_difference_in_changes_between_members_as_percent_of_their_mean_size": 9.1}, "optB88-vdW against rev-vdW-DF2": {"on_each_member's_sign": {"agree": 2, "disagree": 0}, "on_each_pair's_order": {"agree": 1, "disagree": 0}, "mean_difference": 0.01, "mean_absolute_difference_as_percent_of_the_mean_size": 1.1, "mean_absolute_difference_in_changes_between_members_as_percent_of_their_mean_size": 0.0}, "RPBE against rev-vdW-DF2": {"on_each_member's_sign": {"agree": 2, "disagree": 0}, "on_each_pair's_order": {"agree": 1, "disagree": 0}, "mean_difference": -0.155, "mean_absolute_difference_as_percent_of_the_mean_size": 17.7, "mean_absolute_difference_in_changes_between_members_as_percent_of_their_mean_size": 45.5}}}]}